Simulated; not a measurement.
{"fragment": "Ti(N(CH3)2)2NCl", "formula": "TiC4H12N3Cl", "face": "TiN(100)", "about": "Part of a network of reactions for the thermal atomic layer deposition of TiN on itself. The slab was cut from the crystal at rev-vdW-DF2's lattice (a = 4.230 Å), and is 6.4 Å thick, with its lowest 50% of atoms held and N and Ti outermost. In rev-vdW-DF2 it had the lowest surface energy of 6 endings with the film's own formula, of 6 low-index faces that aren't polar, each in its smallest cell. In rev-vdW-DF2's tests of this slab with Cl, CO and an adatom, a finer k-mesh than the energies' moved an energy of adsorption by up to 0.03 eV (1.4%), a wider cell (where the site was the same) by 0.010 eV (0.5%), and more held layers by 0.12 eV (6.2%), where the percentages are of those energies' mean size. Its low work function can bring the program's warning of density in the vacuum, but 7.5 Å more vacuum moved the energies of NH₃, NH₂ and Br by under 0.001 eV (0.1% of their binding). Vibrations are taken on a rigid slab, so by the reduced mass the stretch of a bond to one of its N, other than H's, can be a quarter or more too low.", "method": "Plane-wave PAW DFT. rev-vdW-DF2 made the structures and vibrations, from starts that learned potentials proposed, and r²SCAN+rVV10, optB88-vdW and RPBE are single points on those structures. optB88-vdW is close kin to rev-vdW-DF2, so their agreement shows little, and RPBE has no dispersion, so it binds large fragments too weakly. A star marks what is adsorbed. Each fragment is alone in its cell on a clean face, where a film that grows is crowded and rough. Energies are electronic, with no zero-point energy unless they say so. The slab is Ti48N48, with its lowest 48 atoms held, in a cell of 1.07 nm² by 25 Å, with a dipole correction. Its k-mesh is 2×2 shifted for structures and 3×3 for energies, which are extrapolated from a Gaussian smearing of 0.2 eV. Each energy had a search for lower electronic states. rev-vdW-DF2's also tested for a magnet, and the other methods have spin only where it found one. Free molecules and solids were relaxed in rev-vdW-DF2 too, in cells and meshes of their own, and each method has one cutoff for them and the slab. Atoms count as bonded within 1.22 times the sum of their covalent radii plus 0.1 Å, and hollows of different stacking aren't told apart. Wavenumbers are with the slab held still, so by the reduced mass the stretch of a bond to one of its atoms is too low, by up to about half where that atom is much the lighter.", "search": "The learned potential PET-MAD relaxed 112 starts, which were made by docking it at random sites. It then tried 96 changes to the lowest. Another learned potential relaxed 144 more starts. DFT relaxed 2 of the proposed structures.", "known_errors": ["Against 9 binding energies of H, O and small molecules on Ru, Rh and Ir, derived from measurements, the mean absolute error was 0.33 eV (29% of the mean size) in rev-vdW-DF2, 0.49 (43%) in r²SCAN+rVV10, 0.33 (29%) in optB88-vdW and 0.29 (25%) in RPBE. In rev-vdW-DF2, all of them were too strong. RPBE's error is mostly that of NH₃ and two alkanes, which it binds too weakly or not at all. In rev-vdW-DF2, 7 differences between them of over 0.2 eV (0.61 on average) were 25% off, and 100% had the right sign. So rev-vdW-DF2 missed our pass mark (0.2 eV and 25%, with differences under 50% off and 85% right in sign). Trends between faces are barely tested. No measured case had a halogen, a precursor or a large ligand, or was on Mo or a compound.", "In all 26 whole reactions that were checked against tabulated enthalpies (of metal halides, carbonyls and RuO₄), all four methods put the way from the gaseous precursor to the film too far uphill, by a mean 1.6 to 1.9 eV a molecule (47% to 57% of the mean size). Their spread doesn't show this error, and how it's shared among the steps is unknown.", "A random 75 early fragments were searched again, about three times as hard and from another seed. In rev-vdW-DF2 that found a state over 0.1 eV lower (3% of a mean formation energy) in 6 of them, by at most 0.8 eV. The larger ones among them had had about 50 to 65 starts on PET-MAD, where later ones have 112."], "first_starts_that_became_something_else_on_PET-MAD": {"Ti(CH3N(CH3)N)(N(CH3)2)Cl*": 1}, "formation_energy_eV": {"reaction": "Ti(solid) + 4 CH4(g) + 3 NH3(g) + HCl(g) → Ti(N(CH3)2)2NCl* + 7 H2(g)", "rev-vdW-DF2": -1.58, "r²SCAN+rVV10": -1.83, "optB88-vdW": -2.19, "RPBE": 1.94, "range": "4.13 eV, 219% of their mean size (0.61 eV without RPBE)", "signs": "differ, but only by RPBE's"}, "in_rev-vdW-DF2": {"bonded": "Ti to 1 N and 4 Ti; N to 1 Ti (×3); Cl to 1 Ti", "bonds_to_the_slab_Å": {"Ti1–N(s)": [1.97], "Ti1–Ti(s)": [2.77, 2.99, 2.99, 3.13], "N6–Ti(s)": [2.23], "N15–Ti(s)": [2.23], "Cl20–Ti(s)": [2.56], "N21–Ti(s)": [1.83]}, "own_bonds_Å": {"Ti1–N6": 2.19, "C2–N6": 1.47, "N6–C7": 1.47, "Ti1–N15": 2.19, "C11–N15": 1.47, "N15–C16": 1.47, "Ti1–Cl20": 2.53, "Ti1–N21": 1.78}, "bader_charge_e": -1.22, "bader_charges_e": {"Ti1": 1.83, "C2": 0.3, "N6": -1.14, "C7": 0.3, "C11": 0.3, "N15": -1.14, "C16": 0.3, "Cl20": -0.71, "N21": -1.18}, "work_function_eV": {"clean": 3.17, "with_it": 3.81}, "d_band_centre_of_the_bonded_atoms_when_clean_eV": 0.79, "largest_move_of_a_slab_atom_Å": 0.38, "wavenumbers_cm-1": "86 109 112 149 164 165 182 192 201 209 233 255 269 274 275 296 300 320 322 330 357 400 412 500 501 624 751 903 912 1011 1011 1062 1062 1091 1093 1104 1108 1193 1193 1362 1363 1387 1389 1414 1415 1430 1432 1439 1440 1449 1452 2773 2776 2808 2814 2893 2896 2896 2897 3048 3050 3051 3054", "poses_and_their_eV_above_it_on_the_structures_mesh": [["Ti to 1 N and 4 Ti; N to 1 Ti (×3); Cl to 1 Ti", 0.0], ["Ti to 1 N and 3 Ti; N to 1 Ti (×3)", 0.39]], "structure_Å": "Ti1 0.00 0.00 2.04; C2 1.78 -2.62 2.79; H3 1.92 -3.69 2.53; H4 2.64 -2.05 2.42; H5 1.77 -2.56 3.89; N6 0.51 -2.12 2.22; C7 -0.54 -2.98 2.79; H8 -1.53 -2.64 2.46; H9 -0.52 -2.96 3.90; H10 -0.38 -4.04 2.50; C11 0.62 3.10 2.79; H12 0.33 4.15 2.54; H13 0.64 3.04 3.90; H14 1.64 2.91 2.43; N15 -0.35 2.15 2.23; C16 -1.65 2.53 2.79; H17 -1.62 2.53 3.89; H18 -1.92 3.58 2.49; H19 -2.43 1.84 2.46; Cl20 2.43 0.49 2.51; N21 -1.75 -0.35 2.03; Ti(s) -0.32 2.17 0.00; Ti(s) 2.29 0.46 -0.04; Ti(s) -2.05 -0.41 0.22; Ti(s) 0.54 -2.12 0.00; N(s) 0.12 0.02 0.07"}, "run_times": ["a search for a fragment's poses with the learned potential PET-MAD (117 atoms): 862 s on 16 vCPUs (Intel Xeon).", "relaxations with a learned potential, and not DFT (117 atoms): 17 s on one shared H100.", "rev-vdW-DF2 relaxation of a slab, 3 runs (96 to 117 atoms): 72 to 531 s each on 16 vCPUs (Intel Xeon).", "rev-vdW-DF2 single point on a slab, with a search for lower electronic states, 3 runs (96 to 117 atoms): 53 to 339 s each on 16 vCPUs (AMD EPYC, Intel Xeon).", "r²SCAN+rVV10 single point on a slab, with a search for lower electronic states, 2 runs (96 to 117 atoms): 141 to 203 s each on 16 vCPUs (AMD EPYC).", "optB88-vdW single point on a slab, with a search for lower electronic states, 2 runs (96 to 117 atoms): 53 to 109 s each on 16 vCPUs (AMD EPYC, Intel Xeon).", "RPBE single point on a slab, with a search for lower electronic states, 2 runs (96 to 117 atoms): 63 to 125 s each on 16 vCPUs (Intel Xeon).", "rev-vdW-DF2 force constants of an adsorbate by finite differences in the DFT code, 4 runs (117 atoms): 707 to 1,106 s each on 16 vCPUs (AMD EPYC, Intel Xeon)."]}